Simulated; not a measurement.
{"formula": "BaNbVO6", "space_group": "P3", "property": "Seebeck coefficient against doping and temperature", "of": {"carriers": "electrons"}, "method": {"name": "Boltzmann equation at a constant relaxation time, on HSE06's bands with spin–orbit coupling, as our own script fitted them to its levels and r²SCAN's", "program": "The DFT code and BoltzTraP2 26.3.1", "known_error": "In our only tests with gaps over 1 eV in r²SCAN, on three oxides and TiCoSb, whose gaps reach 2.2 eV, it fell short of all 14 measured coefficients, typically by a third."}, "notes": ["BoltzTraP2 interpolated the bands from 64 k-points that symmetry leaves distinct, and misses further points near the edges by about 2 meV.", "Each mass is that of one parabolic band with as many electrons and the same conductivity or Seebeck coefficient.", "The values without an axis are for grains of all orientations side by side.", "While one sign of carrier conducts, the coefficient depends on how the relaxation time changes with energy, and not on its length. The second set of values has scattering in proportion to the density of states, which in doped crystals missed measurements by more, nearly always falling short, and sometimes had the wrong sign.", "Doping only moves the Fermi level in the static crystal's bands, which is crude at 10²¹ per cm³. Phonon drag and polarons are left out, and whether the crystal can be so doped or so heated isn't calculated.", "The remaining notes are on the crystal's structure and ground state.", "In our tests on thirteen oxides of pentavalent V, the gap in r²SCAN was from 13% narrower than the measured one to 30% wider, and more often wider."], "caution": "Some of these results are doubtful; see the notes after them.", "structure": {"cell": {"a": 5.203, "c": 5.691}, "sites": [["Ba", "1a", 0, 0, 0], ["Nb", "1b", "1/3", "2/3", 0.4543], ["V", "1c", "2/3", "1/3", 0.5493], ["O", "3d", 0.3961, 0.0156, 0.3083], ["O", "3d", 0.4084, 0.397, 0.6957]], "relaxed_in": "r²SCAN", "starting_structure": "a calculated one from the Alexandria database"}, "values": {"net_doping_per_cm3": [1e+18, 1e+19, 1e+20, 1e+21], "seebeck_coefficient_microvolt_per_K": {"300 K": [-788, -590, -392, -198], "600 K": [-853, -654, -456, -258], "900 K": [-886, -688, -489, -291]}, "seebeck_coefficient_with_scattering_by_density_of_states_microvolt_per_K": {"300 K": [-693, -494, -298, -120], "600 K": [-804, -606, -408, -214], "900 K": [-858, -659, -461, -265]}, "seebeck_coefficient_by_axis_microvolt_per_K": {"a": {"300 K": [-792, -594, -396, -201], "600 K": [-852, -653, -455, -256], "900 K": [-882, -684, -485, -286]}, "c": {"300 K": [-758, -560, -362, -170], "600 K": [-864, -665, -467, -274], "900 K": [-917, -719, -521, -325]}}, "conductivity_over_relaxation_time_1e18_per_ohm_m_s": {"300 K": [0.0026, 0.026, 0.26, 2.3], "600 K": [0.0013, 0.013, 0.13, 1.2], "900 K": [0.0009, 0.009, 0.09, 0.86]}, "conductivity_over_relaxation_time_by_axis_1e18_per_ohm_m_s": {"a": {"300 K": [0.0035, 0.035, 0.34, 3.1], "600 K": [0.0018, 0.018, 0.18, 1.7], "900 K": [0.0012, 0.012, 0.12, 1.1]}, "c": {"300 K": [0.00088, 0.0088, 0.086, 0.7], "600 K": [0.0004, 0.004, 0.04, 0.37], "900 K": [0.00031, 0.0031, 0.031, 0.3]}}, "fermi_level_above_the_conduction_band_bottom_eV": {"300 K": [-0.18, -0.12, -0.06, 0.01], "600 K": [-0.42, -0.31, -0.19, -0.06], "900 K": [-0.68, -0.5, -0.33, -0.14]}, "conductivity_mass_in_electron_masses": {"300 K": [11, 11, 11, 12], "600 K": [21, 21, 21, 23], "900 K": [31, 31, 31, 33]}, "seebeck_mass_in_electron_masses": {"300 K": [9.8, 9.8, 9.8, 9.4], "600 K": [8.1, 8.1, 8.0, 7.8], "900 K": [7.0, 7.0, 6.9, 6.8]}, "highest_power_factor_over_relaxation_time_1e10_W_per_m_K2_s": {"300 K": 8.9, "600 K": 8.2, "900 K": 7.3}, "doping_at_that_power_factor_per_cm3": {"300 K": 1e+21, "600 K": 1e+21, "900 K": 1e+21}, "seebeck_coefficient_at_that_power_factor_microvolt_per_K": {"300 K": -198, "600 K": -258, "900 K": -291}, "gap_of_these_bands_eV": 4.2}, "ground_state": {"method": "r²SCAN", "program": "dft", "energy_above_hull_meV_per_atom": 58, "magnetic_order": "none"}, "notes_on_the_results": {"notes": ["The electrons are so heavy that they may hop rather than move in bands, which the calculation assumes.", "The bands are r²SCAN's, corrected by a fit to HSE06's own levels at 44 k-points. Near the edges the fit misses a point that is left out of it by about 3 meV, on average.", "The bands have a gap of 4.20 eV, against a gap of 3.04 eV in r²SCAN with spin–orbit coupling.", "Within 0.3 eV of their bottom, the conduction bands have minima at a point near k = (0.67, −0.33, 0.14) (2 valleys, in one spin–orbit branch), at a point near k = (0.67, −0.33, 0.14) (2 valleys, in one spin–orbit branch, 0.02 eV higher), at L (3 valleys, in one spin–orbit branch, 0.03 eV higher), at A (one valley, in one spin–orbit branch, 0.10 eV higher) and further off at other points. Here k is in the reciprocal axes of the conventional cell. Valleys with a barrier of under 15 meV between them count as one. Where the coupling parts the spins, a valley that is named for a point may lie beside it.", "The highest power factor is sought among the dopings of 10¹⁷ to 10²¹ per cm³ that give the coefficient the carriers' own sign, and leave the Fermi level within 0.5 eV of the gap. At 300, 600 and 900 K it is still rising at one of those limits."]}, "run_times": {"this_property": ["r²SCAN+SOC single point with band energies, 3 runs (9 atoms, 81 k-points): from 11 s (bands at 14 k-points) to 15 s (bands at 60 k-points) on 16 vCPUs (Intel Xeon), summing to 39 s.", "r²SCAN+SOC single point with band energies (9 atoms, 81 k-points, bands at 4 k-points): 16 s on 4 vCPUs (Intel Xeon).", "Gaussian-process model of a hybrid's correction to the bands, 3 runs: 1 to 2 s each on 4 vCPUs (AMD EPYC), summing to 5 s.", "HSE06+SOC single point with band energies, 2 runs (9 atoms, 4×4×4 k-mesh, light settings): 2.1 min (bands at 18 k-points) and 3.6 min (bands at 12 k-points) on 16 vCPUs.", "BoltzTraP2, band interpolation and Boltzmann transport (9 atoms, 18 bands, 64 irreducible k-points): 13 s on 4 vCPUs (AMD EPYC).", "BoltzTraP2, band interpolation and search for valleys (9 atoms, 18 bands, 64 irreducible k-points): 4 s on 4 vCPUs (AMD EPYC).", "Together these used 1.7 vCPU-hours."]}}